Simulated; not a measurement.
{"step": "Al(CH3)2* → Al(CH3)* + CH3*", "face": "Cu(111)", "about": "Part of a network of reactions for the thermal atomic layer deposition of Cu on itself. The slab was cut from the crystal at rev-vdW-DF2's lattice (a = 3.608 Å), and is 6.2 Å thick, with its lowest 50% of atoms held. In rev-vdW-DF2's tests of this slab with Cl, CO and an adatom, a finer k-mesh than the energies' moved an energy of adsorption by up to 0.02 eV (1.4%), a wider cell (where the site was the same) by 0.03 eV (2.2%), and more held layers by 0.04 eV (3.0%), where the percentages are of those energies' mean size.", "method": "Plane-wave PAW DFT in our DFT code. rev-vdW-DF2 made the structures and vibrations, from starts that learned potentials proposed, and r²SCAN+rVV10, optB88-vdW and RPBE are single points on those structures. optB88-vdW is close kin to rev-vdW-DF2, so their agreement shows little, and RPBE has no dispersion, so it binds large fragments too weakly. A star marks what is adsorbed. Each fragment is alone in its cell on a clean face, where a film that grows is crowded and rough. Energies are electronic, with no zero-point energy unless they say so. The slab is Cu64, with its lowest 32 atoms held, in a cell of 0.90 nm² by 22.5 Å, with a dipole correction. Its k-mesh is 2×2 shifted for structures and 4×4 shifted for energies, which are extrapolated from a Gaussian smearing of 0.2 eV. Each energy had a search for lower electronic states. rev-vdW-DF2's also tested for a magnet, and the other methods have spin only where it found one. Wavenumbers are with the slab held still, so by the reduced mass the stretch of a bond to one of its atoms is too low, by up to about half where that atom is much the lighter. Reactants and products are each at their lowest found, and apart, from runs that aren't among those timed here. Atoms count as bonded within 1.22 times the sum of their covalent radii plus 0.1 Å, and hollows of different stacking aren't told apart.", "search": "The learned potential PET-MAD began 18 scans and 40 guesses with the bonds half made, and refined the lowest, which it also tried at 24 other places. Another learned potential climbed from 32 copies of the lowest tops. DFT tried 3 of the lowest paths, and a lower one may exist. Moves between sites and conformers are taken to be faster than the step. One calculator jumped between all these structures, which is the likely cause of any warning on its trajectory's energy.", "known_errors": ["Against 15 barriers of small molecules on Ru, Rh, Ir and NiAl, derived from measurements (three are those of functionals that match molecular beams, one of them RPBE), the mean absolute error was 0.41 eV (46% of the mean size) in rev-vdW-DF2, 0.50 (55%) in r²SCAN+rVV10, 0.35 (39%) in optB88-vdW and 0.16 (18%) in RPBE. On average rev-vdW-DF2 put the 7 from the gas 0.56 eV (77%) too low, the 5 splittings on the surface 0.29 eV (31%) too low and the 3 recombinations 0.28 eV (22%) too high. In rev-vdW-DF2, 29 differences between them of over 0.2 eV (0.87 on average) were 58% off, and 86% had the right sign. So rev-vdW-DF2 missed our pass mark (0.2 eV and 25%, with differences under 50% off and 85% right in sign). RPBE met it. Trends between faces are barely tested. No measured case had a halogen, a precursor or a large ligand, or was on Mo or a silicide.", "In all 26 whole reactions that were checked against tabulated enthalpies (of metal halides, carbonyls and RuO₄), all four methods put the way from the gaseous precursor to the film too far uphill, by a mean 1.6 to 1.9 eV a molecule (47% to 57% of the mean size). Their spread doesn't show this error, and how it's shared among the steps is unknown.", "A random 162 steps were searched again on PET-MAD alone, about three times as hard and from another seed. In rev-vdW-DF2 its top was over 0.1 eV lower (about 14% of a typical barrier) in 24, and that much higher in 11. Only 10 of the lower ones were converged saddles that lead to the products, and those were at most 0.5 eV lower.", "As a test of the program alone, VASP made r²SCAN+rVV10 single points on the same structures for 1099 steps of smaller fragments without spin. Its barriers differed from our DFT code's by a mean 0.004 eV (0.6% of their mean size), and by at most 0.03."], "outcome": "The top is a saddle that was converged on DFT's forces, with a negative curvature along its mode. DFT relaxations from its two sides gave the structures before and after it. Those could stop at 0.05 eV/Å, so either may be a shelf and no true minimum.", "top_above_the_reactants_eV": {"rev-vdW-DF2": 0.53, "r²SCAN+rVV10": 0.47, "optB88-vdW": 0.59, "RPBE": 0.68, "range": "0.21 eV, 37% of their mean size (0.12 eV without RPBE)"}, "reaction_energy_eV": {"rev-vdW-DF2": 0.26, "r²SCAN+rVV10": 0.1, "optB88-vdW": 0.38, "RPBE": 0.44, "range": "0.34 eV, 115% of their mean size (0.28 eV without RPBE)", "signs": "agree"}, "rates": {"about": "By transition-state theory, at kT/h over the highest in free energy of the top and the two sides, with no tunnelling, diffusion or count of equivalent paths. Where two fragments meet, a constant is per site, and is to be multiplied by both coverages. The adsorbate's atoms vibrate harmonically on a rigid slab, with imaginary modes and those under 50 cm⁻¹ raised to that, which understates the entropy of what is loosely bound.", "°C": [200, 300, 400], "forward": {"rev-vdW-DF2_zero_point_change_to_the_top_eV": 0.0, "rev-vdW-DF2_prefactor_over_the_top_at_300_°C_per_s": "3.5e+11", "log10_rate_constant_per_s": {"rev-vdW-DF2": [5.9, 6.8, 7.5], "r²SCAN+rVV10": [6.5, 7.4, 8.0], "optB88-vdW": [5.2, 6.3, 7.1], "RPBE": [4.3, 5.6, 6.5], "range": [2.2, 1.8, 1.5], "range_without_RPBE": [1.3, 1.1, 0.9]}}, "backward": {"rev-vdW-DF2_zero_point_change_to_the_top_eV": 0.01, "rev-vdW-DF2_prefactor_over_the_top_at_300_°C_per_s": "3.5e+12", "log10_rate_constant_per_s": {"rev-vdW-DF2": [9.6, 10.1, 10.5], "r²SCAN+rVV10": [8.5, 9.2, 9.7], "optB88-vdW": [10.1, 10.5, 10.8], "RPBE": [9.9, 10.4, 10.7], "range": [1.6, 1.3, 1.1], "range_without_RPBE": [1.6, 1.3, 1.1]}}}, "in_rev-vdW-DF2": {"apart": {"Al(CH3)2*": "Al to 3 Cu", "Al(CH3)*": "Al to 3 Cu", "CH3*": "C to 3 Cu"}, "along_the_path": {"before": {"eV_against_the_top_on_the_structures_mesh": -0.49, "parting_Al1–C6_Å": 1.98, "bonded": "Al to 3 Cu"}, "top": {"eV_against_the_top_on_the_structures_mesh": 0.0, "parting_Al1–C6_Å": 2.88, "bonded": "Al to 4 Cu; C to 1 Cu"}, "after": {"eV_against_the_top_on_the_structures_mesh": -0.2, "parting_Al1–C6_Å": 4.13, "bonded": "Al to 3 Cu; C to 3 Cu"}}, "at_the_top": {"bonds_to_the_slab_Å": {"Al1–Cu(s)": [2.36, 2.37, 2.6, 2.94], "C6–Cu(s)": [2.06]}, "own_bonds_Å": {"Al1–C2": 1.95, "C2–H3": 1.1, "C2–H4": 1.1, "C2–H5": 1.1, "C6–H7": 1.11, "C6–H8": 1.1, "C6–H9": 1.1}, "bader_charge_e": 0.72, "bader_charges_e": {"Al1": 1.71, "C2": -0.73, "H3": 0.01, "H4": 0.01, "H5": 0.01, "C6": -0.31, "H7": -0.01, "H8": 0.01, "H9": -0.01}, "work_function_eV": {"clean": 5.02, "with_it": 4.47}, "d_band_centre_of_the_bonded_atoms_when_clean_eV": -2.44, "largest_move_of_a_slab_atom_Å": 0.3, "wavenumbers_cm-1": "107i 51 67 79 87 125 154 175 233 371 574 610 619 640 653 1136 1168 1379 1384 1392 1397 2871 2936 2954 3015 3018 3021", "structure_Å": "Al1 0.00 0.00 1.88; C2 -0.14 0.07 3.82; H3 0.08 -0.91 4.28; H4 -1.17 0.35 4.10; H5 0.55 0.81 4.25; C6 2.66 -1.06 2.16; H7 3.75 -1.28 2.17; H8 2.19 -1.88 2.71; H9 2.56 -0.12 2.72; Cu(s) 1.81 -1.00 0.30; Cu(s) 0.52 1.26 -0.06; Cu(s) -0.80 -1.07 -0.07; Cu(s) -2.00 1.16 0.06"}}, "run_times": ["a search for a fragment's poses with the learned potential PET-MAD (73 atoms): 841 s on 16 vCPUs (Intel Xeon).", "a search for a step's saddles with the learned potential PET-MAD (73 atoms): 776 s on 16 vCPUs (AMD EPYC).", "rev-vdW-DF2 search for a saddle and its ends in our DFT code, with the learned potential PET-MAD choosing the steps, 2 runs (73 atoms): 546 to 586 s each on 16 vCPUs (AMD EPYC).", "rev-vdW-DF2 relaxation of a slab in our DFT code (64 atoms): 33 s on 16 vCPUs (AMD EPYC).", "rev-vdW-DF2 single point on a slab in our DFT code, with a search for lower electronic states, 3 runs (64 to 73 atoms): 61 to 416 s each on 16 vCPUs (AMD EPYC, Intel Xeon).", "r²SCAN+rVV10 single point on a slab in our DFT code, with a search for lower electronic states, 2 runs (64 to 73 atoms): 156 to 713 s each on 16 vCPUs (AMD EPYC, Intel Xeon).", "optB88-vdW single point on a slab in our DFT code, with a search for lower electronic states, 2 runs (64 to 73 atoms): 51 to 74 s each on 16 vCPUs (AMD EPYC, Intel Xeon).", "RPBE single point on a slab in our DFT code, with a search for lower electronic states, 2 runs (64 to 73 atoms): 42 to 46 s each on 16 vCPUs (AMD EPYC).", "searches for saddles and their ends with a learned potential, and not DFT (73 atoms): 15 s on one shared H100.", "rev-vdW-DF2 force constants of an adsorbate by finite differences in our DFT code, 2 runs (73 atoms): 407 to 562 s each on 16 vCPUs (Intel Xeon)."]}